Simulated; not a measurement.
{"material": "amorphous Sb₄₆Se₅₄", "nominal_atomic_percent": {"Sb": 46.0, "Se": 54.0}, "how_its_cells_were_made": "A learned potential (a NEP) cooled 6 melts of about 100 atoms (starting temperature 1200 K) at 0.7 to 2.1 K/ps, under 0.3 GPa, and another, PET-MAD, annealed them. VASP, in r²SCAN+rVV10 without spin, then relaxed each glass's atoms and volume at 0 K. The melts were cooled under a load, which was chosen to bring six trial glasses near their measured densities. So fast a quench leaves more disorder than a real glass has, and the composition may really crystallise or unmix.", "cell": "Number 3 of 6. One cell's values scatter about the glass's.", "atoms_in_the_cell": {"Sb": 46, "Se": 54}, "structure": {"method": "A learned potential's quench, last relaxed in r²SCAN+rVV10 by our DFT code.", "cubic_cell_side_angstrom": 14.558, "positions_angstrom": {"Sb": [[4.11, 7.9, 12.02], [5.19, 13.01, 13.7], [6.31, 11.42, 6.88], [1.62, 3.11, 10.23], [13.94, 14.25, 2.17], [6.04, 2.35, 12.74], [7.34, 9.83, 3.8], [10.2, 11.57, 5.37], [4.44, 6.59, 5.17], [9.84, 6.36, 3.75], [13.19, 7.57, 2.77], [8.07, 3.18, 5.27], [0.24, 12.67, 9.61], [13.96, 11.17, 4.6], [14.48, 0.83, 7.09], [3.4, 14.36, 2.34], [0.86, 9.42, 2.75], [13.59, 10.35, 10.82], [7.0, 9.45, 14.37], [12.81, 1.49, 9.42], [9.23, 5.78, 14.16], [10.09, 13.97, 12.81], [12.78, 6.45, 6.55], [7.08, 7.14, 9.39], [9.62, 9.64, 7.45], [3.56, 10.83, 9.78], [13.76, 3.38, 3.65], [11.95, 9.52, 1.01], [11.02, 3.39, 8.3], [12.86, 6.72, 10.35], [1.31, 3.76, 14.05], [7.36, 14.46, 10.18], [9.92, 2.31, 1.33], [6.68, 14.28, 4.0], [9.83, 10.01, 12.23], [5.09, 3.27, 8.29], [10.65, 14.14, 8.83], [9.49, 4.53, 10.53], [11.42, 4.27, 5.2], [3.04, 13.34, 6.58], [5.1, 7.51, 1.14], [0.56, 7.66, 13.65], [0.26, 0.2, 13.47], [4.31, 3.59, 1.99], [2.59, 6.64, 8.56], [2.03, 8.04, 6.04]], "Se": [[2.13, 1.16, 8.54], [1.15, 5.57, 12.07], [2.25, 12.56, 11.23], [2.83, 12.83, 0.39], [0.4, 6.22, 5.11], [5.02, 13.18, 8.3], [5.86, 0.74, 0.29], [14.42, 10.33, 0.49], [1.99, 8.82, 10.62], [4.81, 8.04, 8.34], [10.96, 4.47, 12.69], [10.95, 5.48, 1.53], [2.09, 2.11, 1.88], [7.55, 5.13, 3.62], [4.88, 8.97, 3.33], [4.01, 4.24, 10.46], [2.28, 1.77, 12.43], [1.32, 13.58, 3.78], [12.5, 1.14, 3.72], [7.96, 13.35, 6.14], [8.56, 8.56, 1.92], [5.42, 10.12, 11.88], [7.84, 3.57, 0.33], [7.84, 10.86, 8.91], [9.59, 14.38, 0.75], [11.85, 13.03, 6.81], [7.96, 8.27, 5.83], [12.03, 9.45, 5.01], [3.37, 4.61, 6.81], [11.42, 8.15, 13.37], [10.39, 6.87, 9.56], [3.08, 8.68, 14.41], [10.71, 11.67, 13.97], [12.39, 12.28, 2.84], [9.24, 1.52, 7.74], [7.16, 4.84, 8.06], [6.77, 6.33, 11.76], [11.17, 11.01, 10.16], [0.51, 3.03, 5.86], [13.31, 13.66, 11.68], [4.02, 4.6, 14.23], [6.55, 11.7, 1.0], [14.56, 6.08, 1.0], [8.44, 1.74, 11.72], [13.42, 2.28, 13.91], [5.7, 1.86, 5.11], [4.52, 12.45, 4.6], [9.09, 1.32, 3.69], [1.85, 11.18, 7.49], [7.91, 12.71, 12.09], [3.12, 5.69, 3.08], [13.62, 8.67, 8.81], [5.01, 0.55, 11.02], [13.72, 4.99, 8.55]]}}, "density": {"method": "The volume that VASP's r²SCAN+rVV10 gave after the learned potential's quench.", "known_error": "It was about 4% under the measured density in 32 chalcogenide glasses and films.", "g_per_cm3": 5.31}, "thermal_conductivity": {"method": "Calculated by the harmonic theory of Allen and Feldman, in r²SCAN+rVV10 without spin, by our plane-wave PAW DFT code. That relaxed the cell's atoms again at its volume, to 0.003 eV/Å, and found its force constants by perturbation theory, at 300 eV and Γ. They were interpolated to 4×4×4 wavevectors, with the long-ranged forces of the Born charges. A mode's diffusivity sums its couplings to the others by the heat flux, and we gave that sum's delta function a Gaussian's standard deviation of 0.32 meV, which is four spacings of the lower half of the modes. The modes have Bose–Einstein statistics, and the structure is frozen at every temperature. Anharmonicity, the long free paths of sound waves, any electrons' heat and a film's interfaces are left out.", "known_error": "It usually reads low, and it failed its check on changes. For about 35 chalcogenide glasses and films at room temperature, it gave a median of about 0.75 of the measured value, and 0.6 to 1.15 for eight in ten. Most bulk selenides read about 0.7, as did Ge₂Sb₂Te₅, the best-measured film, while one laboratory's films and two Te-rich glasses mostly read high. It followed the changes among bulk Ge–Ga–Se glasses, but among like tellurides it did worse than assuming none. Other temperatures are unchecked, and many such glasses soften or crystallise below 600 K.", "at_300_k_w_per_m_k": 0.182, "along_x_y_and_z_at_300_k_w_per_m_k": [0.173, 0.189, 0.184], "by_temperature_w_per_m_k": {"100 K": 0.162, "150 K": 0.174, "200 K": 0.178, "250 K": 0.181, "300 K": 0.182, "400 K": 0.183, "500 K": 0.184, "600 K": 0.184}}, "dielectric_response": {"method": "Perturbation theory in r²SCAN+rVV10 by our DFT code, on one shifted k-point, with the ions' part from the harmonic modes at Γ. One soft mode can dominate that part in a cell.", "known_error": "These weren't checked against measurements, and defect levels in a quenched cell's gap can inflate them. In 99 chalcogenide cells the electronic constant was a median 6% above that of a method in VASP, and the static one 9%. In this cell, the program warned that the k-points may be too few for this response.", "electronic_dielectric_constant": 13.4, "static_dielectric_constant": 35.3, "mean_born_charges_e": {"Sb": 2.68, "Se": -2.28}}, "notes_on_the_results": {"remarks": ["1 of the 6 melts showed Bragg peaks at first, and ended amorphous only when cooled again, faster."]}, "run_times": ["r²SCAN+rVV10 relaxation, perturbation theory with a field and Allen–Feldman sums in our DFT code (100 atoms): 967 s on 16 vCPUs (AMD EPYC)."]}